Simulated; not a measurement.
{"formula": "LaSb3O9", "space_group": "Cmcm", "property": "dielectric response", "method": {"name": "r²SCAN perturbation theory, at 0 K", "program": "dft", "known_error": "In our tests against measurements, in r²SCAN, electronic permittivities of main-group and closed-shell compounds were typically 4% too high (65 crystals), and static ones under 20 were 4% off (85, mostly measured at room temperature)."}, "notes": ["The indices and the reflectance, at normal incidence, hold well below the gap and above the vibrations, and the polarisability is by Clausius and Mossotti's relation. A single permittivity is a mean over directions, and the single index and the reflectance follow from the mean electronic permittivity. The principal indices are listed lowest first, and the birefringence is their spread.", "Tensors have x along a and y in the plane of a and b, and a Born tensor is that of the atom at its site's listed position, with a row for each direction of the field. An element's sites are numbered in the structure's order.", "The listed frequencies are harmonic, at Γ and transverse, with each degenerate set given once. Stability away from Γ wasn't calculated.", "The values leave out spin–orbit coupling.", "The remaining notes are on the crystal's structure and ground state.", "The gap in r²SCAN is typically 20 to 30% too narrow, by our tests."], "structure": {"cell": {"a": 6.556, "b": 8.894, "c": 11.816}, "sites": [["La", "4c", 0, 0.2552, 0.25], ["Sb", "4a", 0, 0, 0], ["Sb", "8f", 0, 0.3783, 0.5917], ["O", "4c", 0, 0.5607, 0.25], ["O", "8f", 0, 0.1638, 0.6151], ["O", "8f", 0, 0.3961, 0.074], ["O", "16h", 0.196, 0.112, 0.0984]], "relaxed_in": "r²SCAN", "starting_structure": "a measured one from the Crystallography Open Database"}, "values": {"static_permittivity": 15.1, "electronic_permittivity": 3.92, "ionic_permittivity": 11.2, "refractive_index": 1.98, "principal_refractive_indices": [1.945, 1.994, 2.002], "birefringence": 0.057, "reflectance_below_the_gap": 0.108, "electronic_polarisability_Å3_per_formula_unit": 20.3, "static_permittivity_tensor": [[19.9, 0, 0], [0, 12.7, 0], [0, 0, 12.7]], "electronic_permittivity_tensor": [[3.78, 0, 0], [0, 3.98, 0], [0, 0, 4.01]], "born_charges_e": [{"site": "La", "mean": 4.39, "tensor": [[3.11, 0, 0], [0, 4.24, 0], [0, 0, 5.83]]}, {"site": "Sb1", "mean": 4.92, "tensor": [[4.89, 0, 0], [0, 5.66, -0.7], [0, 0.49, 4.2]]}, {"site": "Sb2", "mean": 4.88, "tensor": [[5.27, 0, 0], [0, 4.58, -0.15], [0, 0.41, 4.8]]}, {"site": "O1", "mean": -2.22, "tensor": [[-1.38, 0, 0], [0, -1.87, 0], [0, 0, -3.42]]}, {"site": "O2", "mean": -1.96, "tensor": [[-1.42, 0, 0], [0, -2.9, -0.61], [0, -0.54, -1.55]]}, {"site": "O3", "mean": -2.14, "tensor": [[-1.38, 0, 0], [0, -2.27, 0.32], [0, 0.16, -2.78]]}, {"site": "O4", "mean": -2.16, "tensor": [[-2.89, -0.23, -0.13], [-0.06, -1.71, -0.47], [-0.05, -0.53, -1.88]]}], "infrared_active_frequencies_cm-1": [59, 84, 108, 155, 156, 185, 191, 205, 239, 241, 249, 257, 296, 304, 306, 339, 367, 427, 443, 448, 488, 497, 532, 572, 612, 629, 669, 672, 697, 727, 787, 847], "permittivity_that_each_adds": [2.69, 0.01, 0.88, 1.44, 0.1, 0.21, 0.24, 0.01, 0.32, 1.65, 0.16, 0.04, 0.16, 0.33, 0.03, 0.42, 0.28, 0.03, 0.27, 0.49, 0.07, 0.17, 0.15, 0.0, 0.24, 0.39, 0.04, 0.13, 0.1, 0.07, 0.02, 0.01], "other_optical_frequencies_cm-1": [56, 61, 96, 104, 110, 145, 156, 163, 180, 182, 201, 236, 240, 247, 258, 261, 269, 279, 301, 306, 338, 357, 373, 396, 400, 428, 429, 434, 490, 495, 498, 560, 570, 603, 609, 624, 635, 645, 706, 711, 775, 789, 864], "highest_polar_longitudinal_frequency_cm-1": 859}, "measured": ["Measured: highest zone-centre phonon 860 cm⁻¹ (powder, FTIR absorption)."], "ground_state": {"method": "r²SCAN", "program": "dft", "energy_above_hull_meV_per_atom": 0, "magnetic_order": "none"}, "notes_on_the_results": {"notes": ["Of the 11.2 that the ions add to the mean permittivity, 2.69 comes from the vibration at 59 cm⁻¹ (kinetic energy 66% La, 18% O and 16% Sb), 1.65 from that at 241 cm⁻¹ (72% O and 28% Sb) and 1.44 from that at 155 cm⁻¹ (68% La, 20% Sb and 11% O). The polar vibrations' mean frequency, weighted by what each adds and taken over inverse squares, is 106 cm⁻¹.", "The lowest optical vibration's kinetic energy is 78% La and 18% O, and the highest one's 95% O.", "The structure's symmetry forbids piezoelectricity.", "The remaining notes are on the crystal's structure and ground state.", "The crystal's relaxation began in space group P2_1/m with 26 atoms in the primitive cell, and ended within 0.03 Å of the higher symmetry of space group Cmcm."]}, "run_times": {"this_property": ["r²SCAN DFPT Γ-point phonons, permittivity and Born charges with their ground state (26 atoms, 48 k-points, further k-points of its own for the field's response): 2.1 min on 16 vCPUs (AMD EPYC)."]}}